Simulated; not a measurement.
{"series": "elimination from an adsorbed fragment, as the cover of the other sites changes (reaction: SiHCl* → Si* + HCl(g); crystal: Si; face: (001)-2×1; top layers: with its top layer of Ge; bridging neighbouring atoms of two dimers in one row (Ge and Ge))", "what_changes": "the cover of the other sites", "about": "These values are gathered from the members' own records, and the series may have further members that aren't given here. A pair of members is compared in the methods that have both. The methods disagree on it if two put it in opposite orders, each by more than any stated margin, and it's otherwise too close to tell if one is within that margin. Signs are counted likewise. A percentage is null where the mean size is within the margin. Agreement between methods doesn't show that they're right.", "quantities": [{"quantity": "the largest rise on the whole way from the reactants to the products, any desorption included, in eV", "methods_and_checks": [{"for": ["H"], "about": "Plane-wave PAW DFT on slabs in the DFT code, with no zero-point terms. A learned potential proposed the structures, r²SCAN+rVV10 converged them, and any other method is a single point on those. This sort of step hasn't been checked against measurements. Where 17 of our saddles' energies from the gas were set against experiments, mostly for small molecules on silicon and metals, r²SCAN+rVV10 was off by 0.38 eV on average (70% of their mean size), and too low in 16. On the same structures the error was 0.30 eV (55%) in rev-vdW-DF2, 0.28 eV (51%) in RPBE. RPBE has no dispersion term, so can put a state that dispersion binds, as it does a large adsorbed molecule, far too high. The methods' agreement is therefore also counted without it. A value “on a cluster” is a hybrid's on the slab, corrected to the named method on a cluster that is cut from it, and so isn't independent of that hybrid's."}, {"for": ["none"], "about": "Plane-wave PAW DFT on slabs in the DFT code, with no zero-point terms. A learned potential proposed the structures, r²SCAN+rVV10 converged them, and any other method is a single point on those. This sort of step hasn't been checked against measurements. Where 17 of our saddles' energies from the gas were set against experiments, mostly for small molecules on silicon and metals, r²SCAN+rVV10 was off by 0.38 eV on average (70% of their mean size), and too low in 16. On the same structures the error was 0.30 eV (55%) in rev-vdW-DF2, 0.28 eV (51%) in RPBE. RPBE has no dispersion term, so can put a state that dispersion binds, as it does a large adsorbed molecule, far too high. The methods' agreement is therefore also counted without it."}], "members": [{"member": "H", "r²SCAN+rVV10": 2.82, "CCSD(T) on a cluster": 2.84, "HSE06-D3(BJ)": 2.79, "rev-vdW-DF2": 2.49, "RPBE": 2.36, "ωB97M-V on a cluster": 2.88}, {"member": "none", "note": "Its own record lists a doubt.", "r²SCAN+rVV10": 2.04, "HSE06-D3(BJ)": 2.0, "rev-vdW-DF2": 1.79, "RPBE": 1.59}], "agreement": {"margin": 0.03, "all methods but CCSD(T) on a cluster and RPBE and ωB97M-V on a cluster": {"on_each_member's_sign": {"agree": 2, "disagree": 0}, "on_each_pair's_order": {"agree": 1, "disagree": 0}}, "all methods": {"on_each_member's_sign": {"agree": 2, "disagree": 0}, "on_each_pair's_order": {"agree": 1, "disagree": 0}}, "HSE06-D3(BJ) against r²SCAN+rVV10": {"on_each_member's_sign": {"agree": 2, "disagree": 0}, "on_each_pair's_order": {"agree": 1, "disagree": 0}, "mean_difference": -0.035, "mean_absolute_difference_as_percent_of_the_mean_size": 1.4, "mean_absolute_difference_in_changes_between_members_as_percent_of_their_mean_size": 1.3}, "rev-vdW-DF2 against r²SCAN+rVV10": {"on_each_member's_sign": {"agree": 2, "disagree": 0}, "on_each_pair's_order": {"agree": 1, "disagree": 0}, "mean_difference": -0.29, "mean_absolute_difference_as_percent_of_the_mean_size": 11.9, "mean_absolute_difference_in_changes_between_members_as_percent_of_their_mean_size": 10.3}, "RPBE against r²SCAN+rVV10": {"on_each_member's_sign": {"agree": 2, "disagree": 0}, "on_each_pair's_order": {"agree": 1, "disagree": 0}, "mean_difference": -0.455, "mean_absolute_difference_as_percent_of_the_mean_size": 18.7, "mean_absolute_difference_in_changes_between_members_as_percent_of_their_mean_size": 1.3}}}, {"quantity": "the reaction energy, in eV", "methods_and_checks": [{"for": ["H"], "about": "Plane-wave PAW DFT on slabs in the DFT code, with no zero-point terms. A learned potential proposed the structures, r²SCAN+rVV10 converged them, and any other method is a single point on those. This sort of step hasn't been checked against measurements. Where 17 of our saddles' energies from the gas were set against experiments, mostly for small molecules on silicon and metals, r²SCAN+rVV10 was off by 0.38 eV on average (70% of their mean size), and too low in 16. On the same structures the error was 0.30 eV (55%) in rev-vdW-DF2, 0.28 eV (51%) in RPBE. RPBE has no dispersion term, so can put a state that dispersion binds, as it does a large adsorbed molecule, far too high. The methods' agreement is therefore also counted without it. A value “on a cluster” is a hybrid's on the slab, corrected to the named method on a cluster that is cut from it, and so isn't independent of that hybrid's."}, {"for": ["none"], "about": "Plane-wave PAW DFT on slabs in the DFT code, with no zero-point terms. A learned potential proposed the structures, r²SCAN+rVV10 converged them, and any other method is a single point on those. This sort of step hasn't been checked against measurements. Where 17 of our saddles' energies from the gas were set against experiments, mostly for small molecules on silicon and metals, r²SCAN+rVV10 was off by 0.38 eV on average (70% of their mean size), and too low in 16. On the same structures the error was 0.30 eV (55%) in rev-vdW-DF2, 0.28 eV (51%) in RPBE. RPBE has no dispersion term, so can put a state that dispersion binds, as it does a large adsorbed molecule, far too high. The methods' agreement is therefore also counted without it."}], "members": [{"member": "H", "r²SCAN+rVV10": 2.07, "CCSD(T) on a cluster": 2.01, "HSE06-D3(BJ)": 2.04, "rev-vdW-DF2": 1.83, "RPBE": 1.55, "ωB97M-V on a cluster": 2.11}, {"member": "none", "note": "Its own record lists a doubt.", "r²SCAN+rVV10": 2.04, "HSE06-D3(BJ)": 2.0, "rev-vdW-DF2": 1.79, "RPBE": 1.59}], "agreement": {"margin": 0.03, "all methods but CCSD(T) on a cluster and RPBE and ωB97M-V on a cluster": {"on_each_member's_sign": {"agree": 2, "disagree": 0}, "on_each_pair's_order": {"agree": 0, "disagree": 0, "too_close_to_tell": 1}}, "all methods": {"on_each_member's_sign": {"agree": 2, "disagree": 0}, "on_each_pair's_order": {"agree": 0, "disagree": 1}}, "HSE06-D3(BJ) against r²SCAN+rVV10": {"on_each_member's_sign": {"agree": 2, "disagree": 0}, "on_each_pair's_order": {"agree": 0, "disagree": 0, "too_close_to_tell": 1}, "mean_difference": -0.035, "mean_absolute_difference_as_percent_of_the_mean_size": 1.7, "mean_absolute_difference_in_changes_between_members_as_percent_of_their_mean_size": null}, "rev-vdW-DF2 against r²SCAN+rVV10": {"on_each_member's_sign": {"agree": 2, "disagree": 0}, "on_each_pair's_order": {"agree": 0, "disagree": 0, "too_close_to_tell": 1}, "mean_difference": -0.245, "mean_absolute_difference_as_percent_of_the_mean_size": 11.9, "mean_absolute_difference_in_changes_between_members_as_percent_of_their_mean_size": null}, "RPBE against r²SCAN+rVV10": {"on_each_member's_sign": {"agree": 2, "disagree": 0}, "on_each_pair's_order": {"agree": 0, "disagree": 0, "too_close_to_tell": 1}, "mean_difference": -0.485, "mean_absolute_difference_as_percent_of_the_mean_size": 23.6, "mean_absolute_difference_in_changes_between_members_as_percent_of_their_mean_size": null}}}]}